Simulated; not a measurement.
{"material": "amorphous SiO₂/largely crystalline HfO₂ with an oxide layer of Ti, at 3.6×10¹⁴ cations/cm²", "family": "thinner and thicker dipole layers between amorphous silica and largely crystalline hafnia", "design": {"dopant": "Ti", "codopant": null, "share": 50, "cations": 4}, "added_cations_1e14_per_cm2": {"Ti": 3.63}, "method": "Learned potentials made this structure. NEP89 quenched the two films, and PET-MAD relaxed them, and then, with every mass set to 25 u, melted the middle of the stack at 5000 K, held it at 3200 K for 4.5 ps, cooled it to 1400 K in 9 ps and then to 100 K, and relaxed it. r²SCAN at 500 eV (PAW, Γ point, dipole correction) then relaxed it for up to 12 steps, towards 0.12 eV/Å. Atoms tagged 0 stayed where the potentials put them, and those tagged 2 moved as one body. The undoped stacks' and crystalline oxides' values were calculated beforehand in the DFT code, with the same PAW files. A threshold shift is the vacuum step of a blank, which is the same stack with a layer of HfO₂, less this stack's. The blank's layer has as many cations as this one. What HSE06 adds to the blank is taken from a blank with eight. No cell was tested for whether bonds still join the silica to the hafnia.", "check_against_measurements": "At this dose the method failed its check. With La, Al and Y, mean shifts from the blank were 0.165 V off, where predicting no shift gives 0.166, though the three came out in the measured order. From the stack with no layer, which wasn't the check's zero, they were 0.05 V off. The measured values were interpolated or scaled from other doses, and the other elements and quantities are unchecked at this one. Measured with Ti alone, in other stacks: about +0.25 V for 1 nm of its oxide (Maeng et al., Applied Physics Letters 96, 082905, 2010).", "limits": "There is no silicon channel, gate metal or fixed charge, and the layer was put at the interface by hand. The potentials have no explicit long-range electrostatics. PET-MAD's energies favour large dipoles more than r²SCAN's do, so it probably exaggerates differences between layers. The slab's free faces can set its gap. The melt's height is fixed by an assumed volume for each oxide, which the added thickness mostly repeats.", "note": "This is one small glass. Its step scatters from glass to glass by 0.6 to 1.2 V, depending on the layer, so only the mean of many is a prediction. A state's shares are as the DFT code divides it among the atoms, and another division would give other shares.", "zero_of_the_shifts": "The blank only adds HfO₂ to HfO₂, which should shift nothing, yet its vacuum step lies 0.21 ± 0.05 V from that of the stack with no layer, for an unknown cause. So the zero of these shifts is unsure by about that much, and those from the blank were mostly more negative than the measured ones. This layer's mean shift is negative from the blank and positive from the stack with no layer, so the calculation doesn't show which way it moves a threshold.", "threshold_shift_of_all_cells_V": {"mean": -0.083, "standard_error": 0.065, "cells": 126, "mean_from_the_stack_with_no_layer": 0.122}, "r2SCAN": {"vacuum_step_hafnia_less_silica_eV": -1.627, "slab_gap_eV": 3.107, "highest_filled_state_shares": {"O": 0.95, "Si": 0.0, "Hf": 0.05, "Ti": 0.0}, "lowest_empty_state_shares": {"O": 0.19, "Si": 0.01, "Hf": 0.01, "Ti": 0.78}, "threshold_shift_V": -0.689, "largest_force_left_eV_per_angstrom": 0.046, "dopants": {"Ti": {"effective_coordination_number": 3.88, "oxygen_bond_angstrom": 1.84, "share_of_its_oxygens_on_Si": 0.31, "share_of_its_oxygens_on_Hf": 0.75}}, "Si_O_Si_bridges": 42, "oxygens_on_one_Si": 12, "O_O_bonds": 0}, "structure_from_the_learned_potentials": {"cell_angstrom": [10.5, 10.5, 28.0], "elements": "O O Si O Si O O O O O Si Si O O O O O O O Si O O Si O O O O O Si O O O O Si O Si O Si O O Si O O O Si O O O Si O Si Si Si Si Si O O O O O O O O O Si Si Si Si O Si O Si Hf O O O Hf Hf O O O O O O Hf Hf O O O O O O O O O O O O O O O Hf Hf O O Hf Hf O O Hf Hf O O O Hf O O Hf Hf Hf O Hf O O O O O Hf O O Hf Hf O Hf O O O O Hf Hf O O Hf Hf O O O Ti Ti O Ti O O O O Ti", "tags": "000100110111100000111011001101010000010101100100101111111100111110000000112212212121222121111221222222112111122221221122112121122211211112121112111111111111", "positions_angstrom": [[3.497, 2.172, 6.334], [4.709, 10.22, 8.661], [0.591, 2.062, 8.696], [7.396, 2.538, 9.454], [2.102, 1.363, 6.344], [1.678, 7.81, 5.236], [0.902, 2.247, 10.273], [3.226, 3.912, 11.92], [9.574, 1.588, 8.352], [8.734, 0.425, 10.498], [6.882, 4.016, 9.837], [8.632, 5.823, 11.659], [5.581, 4.115, 10.806], [1.025, 2.388, 5.678], [9.637, 4.157, 6.427], [4.038, 8.484, 5.888], [7.383, 0.137, 8.303], [5.687, 0.768, 6.494], [4.427, 9.579, 12.583], [4.374, 4.936, 11.499], [9.672, 6.536, 10.639], [10.448, 8.305, 8.969], [4.474, 1.007, 9.621], [8.065, 4.573, 10.797], [1.365, 6.654, 7.616], [8.922, 6.267, 8.047], [7.809, 8.043, 9.622], [2.427, 7.998, 9.874], [2.509, 8.99, 5.994], [9.227, 9.834, 12.985], [2.26, 10.498, 5.468], [3.006, 0.842, 10.242], [4.19, 7.248, 8.264], [8.236, 1.189, 9.171], [9.948, 6.637, 5.701], [6.011, 10.142, 7.635], [7.526, 5.428, 6.007], [3.905, 7.308, 9.817], [5.747, 3.474, 6.408], [2.369, 1.714, 12.652], [4.978, 2.168, 6.948], [9.313, 3.344, 15.19], [9.361, 5.404, 13.041], [4.911, 2.234, 8.591], [9.001, 5.64, 6.555], [5.257, 7.814, 10.566], [5.216, 6.1, 6.368], [1.629, 1.094, 7.892], [1.784, 1.234, 11.217], [0.963, 3.523, 8.055], [9.371, 3.536, 16.854], [9.219, 7.289, 9.273], [5.689, 10.495, 12.164], [2.636, 3.197, 13.233], [6.841, 8.047, 10.924], [3.649, 5.85, 10.412], [7.374, 6.856, 11.909], [0.668, 0.118, 11.553], [6.573, 4.87, 8.461], [2.074, 9.091, 7.546], [6.846, 9.43, 11.722], [5.466, 0.987, 10.888], [9.225, 1.882, 12.566], [3.739, 3.478, 14.426], [9.588, 0.422, 11.867], [6.244, 4.941, 6.854], [4.938, 7.596, 6.896], [1.471, 7.997, 8.542], [6.199, 8.6, 7.168], [1.042, 6.544, 6.017], [1.518, 5.007, 5.734], [0.704, 3.779, 6.453], [9.715, 9.45, 18.617], [8.401, 7.899, 18.472], [6.319, 6.406, 20.949], [9.819, 3.883, 20.759], [6.526, 3.899, 18.615], [8.068, 5.29, 21.241], [8.064, 9.169, 22.695], [8.048, 3.036, 17.572], [6.319, 3.881, 20.757], [8.031, 10.36, 19.203], [2.818, 6.405, 20.951], [4.862, 1.336, 15.774], [4.568, 5.291, 21.241], [1.067, 0.043, 21.227], [8.072, 6.73, 22.761], [4.859, 5.09, 19.088], [9.818, 1.162, 20.941], [10.282, 8.465, 15.384], [8.016, 5.243, 19.167], [2.747, 8.072, 14.47], [4.832, 6.344, 15.287], [4.566, 9.17, 22.699], [4.568, 6.73, 22.764], [9.844, 0.116, 17.024], [6.315, 9.134, 20.746], [4.566, 3.916, 22.71], [9.818, 6.408, 20.939], [4.566, 1.475, 22.756], [9.818, 9.136, 20.744], [6.319, 7.88, 22.332], [4.484, 6.049, 17.324], [0.782, 0.879, 14.993], [2.818, 9.131, 20.745], [7.821, 2.334, 13.836], [9.659, 6.28, 18.514], [7.974, 0.859, 15.163], [5.309, 2.325, 18.369], [1.067, 5.291, 21.24], [9.818, 7.878, 22.326], [1.069, 3.917, 22.712], [1.068, 1.474, 22.758], [0.914, 5.264, 19.117], [2.818, 7.88, 22.332], [2.817, 1.157, 20.94], [0.476, 7.848, 18.07], [6.48, 9.009, 18.621], [9.818, 2.624, 22.339], [6.318, 2.623, 22.337], [4.754, 5.808, 12.855], [9.705, 10.228, 14.873], [8.067, 3.916, 22.714], [6.604, 10.084, 17.009], [2.816, 3.881, 20.756], [4.529, 9.821, 18.997], [0.306, 2.892, 17.463], [4.566, 0.041, 21.225], [1.063, 6.729, 22.761], [6.318, 1.158, 20.943], [4.488, 7.898, 13.743], [1.498, 7.756, 15.959], [8.068, 1.474, 22.76], [2.761, 9.039, 18.608], [1.132, 10.351, 19.062], [0.991, 5.951, 15.233], [9.561, 5.163, 16.886], [1.066, 9.169, 22.698], [1.186, 0.898, 16.893], [8.068, 0.044, 21.226], [2.739, 1.913, 17.756], [1.195, 3.785, 13.667], [1.963, 3.658, 18.588], [2.818, 2.623, 22.335], [3.063, 4.37, 17.227], [6.668, 3.975, 13.901], [2.24, 9.688, 16.777], [10.444, 4.809, 14.407], [5.173, 4.671, 14.565], [5.775, 8.952, 14.76], [4.349, 2.606, 16.927], [6.296, 0.988, 13.32], [5.546, 4.221, 16.562], [5.78, 7.354, 17.879], [2.942, 7.305, 17.561], [6.176, 0.089, 15.402]]}, "structure_after_r2SCAN": {"cell_angstrom": [10.5, 10.5, 28.0], "elements": "O O Si O Si O O O O O Si Si O O O O O O O Si O O Si O O O O O Si O O O O Si O Si O Si O O Si O O O Si O O O Si O Si Si Si Si Si O O O O O O O O O Si Si Si Si O Si O Si Hf O O O Hf Hf O O O O O O Hf Hf O O O O O O O O O O O O O O O Hf Hf O O Hf Hf O O Hf Hf O O O Hf O O Hf Hf Hf O Hf O O O O O Hf O O Hf Hf O Hf O O O O Hf Hf O O Hf Hf O O O Ti Ti O Ti O O O O Ti", "tags": "000100110111100000111011001101010000010101100100101111111100111110000000112212212121222121111221222222112111122221221122112121122211211112121112111111111111", "positions_angstrom": [[3.497, 2.172, 6.334], [4.709, 10.22, 8.661], [0.591, 2.062, 8.696], [7.38, 2.518, 9.468], [2.102, 1.363, 6.344], [1.678, 7.81, 5.236], [0.879, 2.214, 10.281], [3.19, 3.775, 11.837], [9.574, 1.588, 8.352], [8.699, 0.383, 10.48], [6.869, 4.002, 9.824], [8.618, 5.799, 11.65], [5.564, 4.059, 10.787], [1.025, 2.388, 5.678], [9.637, 4.157, 6.427], [4.038, 8.484, 5.888], [7.383, 0.137, 8.303], [5.687, 0.768, 6.494], [4.331, 9.363, 12.574], [4.328, 4.837, 11.468], [9.677, 6.52, 10.652], [10.448, 8.305, 8.969], [4.435, 0.997, 9.613], [8.05, 4.573, 10.765], [1.365, 6.654, 7.616], [8.922, 6.267, 8.047], [7.812, 8.019, 9.637], [2.424, 7.964, 9.874], [2.509, 8.99, 5.994], [9.179, 9.663, 12.911], [2.26, 10.498, 5.468], [2.946, 0.778, 10.174], [4.19, 7.248, 8.264], [8.236, 1.189, 9.171], [9.948, 6.637, 5.701], [6.011, 10.142, 7.635], [7.526, 5.428, 6.007], [3.891, 7.253, 9.814], [5.747, 3.474, 6.408], [2.352, 1.554, 12.612], [4.978, 2.168, 6.948], [9.198, 3.093, 15.176], [9.287, 5.319, 13.041], [4.911, 2.234, 8.591], [9.001, 5.64, 6.555], [5.258, 7.716, 10.554], [5.216, 6.1, 6.368], [1.629, 1.094, 7.892], [1.734, 1.134, 11.17], [0.963, 3.523, 8.055], [9.174, 3.251, 16.845], [9.226, 7.279, 9.281], [5.542, 10.364, 12.17], [2.562, 3.061, 13.135], [6.824, 8.004, 10.922], [3.619, 5.79, 10.399], [7.371, 6.834, 11.923], [0.604, 0.038, 11.503], [6.573, 4.87, 8.461], [2.074, 9.091, 7.546], [6.768, 9.402, 11.69], [5.338, 0.936, 10.946], [9.098, 1.731, 12.608], [3.598, 3.324, 14.373], [9.53, 0.315, 11.854], [6.244, 4.941, 6.854], [4.938, 7.596, 6.896], [1.471, 7.997, 8.542], [6.199, 8.6, 7.168], [1.042, 6.544, 6.017], [1.518, 5.007, 5.734], [0.704, 3.779, 6.453], [9.48, 9.09, 18.641], [8.153, 7.552, 18.516], [6.071, 5.987, 20.983], [9.571, 3.464, 20.794], [6.301, 3.548, 18.632], [7.821, 4.872, 21.276], [7.817, 8.751, 22.729], [7.812, 2.738, 17.491], [6.071, 3.462, 20.792], [7.798, 10.004, 19.229], [2.571, 5.986, 20.985], [4.616, 1.04, 15.745], [4.32, 4.872, 21.275], [0.819, -0.376, 21.261], [7.824, 6.312, 22.796], [4.63, 4.729, 19.103], [9.57, 0.743, 20.975], [10.12, 8.108, 15.287], [7.784, 4.863, 19.205], [2.622, 7.778, 14.509], [4.699, 6.103, 15.326], [4.318, 8.752, 22.733], [4.321, 6.311, 22.799], [9.63, -0.294, 17.013], [6.068, 8.715, 20.78], [4.319, 3.498, 22.745], [9.571, 5.989, 20.974], [4.318, 1.056, 22.79], [9.571, 8.718, 20.778], [6.071, 7.461, 22.366], [4.272, 5.728, 17.345], [0.565, 0.563, 15.017], [2.571, 8.712, 20.779], [7.681, 2.078, 13.884], [9.426, 5.942, 18.586], [7.808, 0.553, 15.176], [5.092, 1.973, 18.348], [0.819, 4.872, 21.274], [9.571, 7.46, 22.361], [0.821, 3.498, 22.746], [0.82, 1.055, 22.792], [0.678, 4.89, 19.158], [2.571, 7.461, 22.366], [2.57, 0.739, 20.974], [0.231, 7.495, 18.058], [6.24, 8.687, 18.648], [9.57, 2.205, 22.374], [6.07, 2.204, 22.372], [4.689, 5.646, 12.863], [9.517, 9.882, 14.852], [7.819, 3.498, 22.748], [6.329, 9.795, 17.045], [2.569, 3.462, 20.79], [4.283, 9.472, 19.048], [0.073, 2.555, 17.472], [4.319, -0.377, 21.26], [0.816, 6.311, 22.796], [6.07, 0.739, 20.978], [4.359, 7.669, 13.748], [1.314, 7.434, 15.953], [7.82, 1.056, 22.794], [2.522, 8.684, 18.635], [0.889, 9.988, 19.096], [0.853, 5.58, 15.294], [9.347, 4.865, 16.957], [0.819, 8.75, 22.732], [0.943, 0.556, 16.918], [7.82, -0.374, 21.26], [2.509, 1.573, 17.763], [1.083, 3.613, 13.483], [1.741, 3.314, 18.595], [2.57, 2.205, 22.37], [2.842, 4.035, 17.244], [6.581, 3.747, 13.99], [2.008, 9.348, 16.808], [10.326, 4.536, 14.337], [5.063, 4.446, 14.605], [5.689, 8.692, 14.739], [4.119, 2.286, 16.93], [6.106, 0.819, 13.375], [5.322, 3.92, 16.582], [5.556, 7.017, 17.932], [2.718, 6.963, 17.581], [5.994, -0.169, 15.425]]}, "run_times": ["melt and quench of 2 cells with the learned potential PET-MAD, 64 runs (156 atoms): 2,020 to 5,730 s each on 4 vCPUs (AMD EPYC, Intel Xeon).", "r²SCAN relaxation, 128 runs (156 atoms): 102 to 724 s each on 16 vCPUs (AMD EPYC, Intel Xeon).", "HSE06 single point, 4 runs (156 atoms): 364 to 575 s each on 16 vCPUs (AMD EPYC)."]}